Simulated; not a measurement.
{"formula": "NaIn(IO3)4", "space_group": "P2_1/c", "property": "effective masses", "method": {"name": "r²SCAN+rVV10 without spin–orbit coupling or phonons, as the bare bands' conductivity masses, averaged over each edge's carriers at 300 K", "program": "The DFT code and BoltzTraP2 26.3.1", "known_error": "In our tests against HSE06 with spin–orbit coupling, r²SCAN's mean masses were 8% off for the electrons of 12 semiconductors and 13% off for the holes of nine, which were mostly too light."}, "notes": ["A carrier's mass is the harmonic mean over directions.", "The distance to the next band is the least at one k-point, among the states within 0.1 eV of the edge.", "Spin–orbit coupling on its heavy atoms can change the masses markedly.", "Coordinates of k are in the reciprocal axes of the conventional cell.", "The remaining notes are on the crystal's structure and ground state.", "The gap in r²SCAN+rVV10 is typically 20 to 30% too narrow, by our tests."], "structure": {"cell": {"a": 7.222, "b": 4.897, "c": 15.388, "beta": 101.09}, "sites": [["Na", "2a", 0, 0, 0], ["In", "2b", 0.5, 0, 0], ["I", "4e", 0.1672, 0.0753, 0.3371], ["I", "4e", 0.3169, 0.5125, 0.1413], ["O", "4e", 0.0469, 0.7336, 0.7066], ["O", "4e", 0.1026, 0.1615, 0.5953], ["O", "4e", 0.2448, 0.1799, 0.9277], ["O", "4e", 0.2978, 0.7436, 0.5481], ["O", "4e", 0.3279, 0.188, 0.2665], ["O", "4e", 0.496, 0.2118, 0.6078]], "relaxed_in": "r²SCAN+rVV10", "starting_structure": "a calculated one from the Materials Project"}, "values": {"electron_mass_mₑ": 2.3, "electron_masses_by_direction_mₑ": {"along b": 1.6, "at 6° from [101]": 1.9, "at 21° from a": 6.2}, "electron_density_of_states_mass_mₑ": 3.7, "effective_density_of_conduction_states_at_300_K_per_cm3": 1.8e+20, "conduction_bottom_at": "near k = (0.5, 0.33, 0)", "distance_to_the_next_conduction_band_eV": 0.06, "hole_mass_mₑ": 2.5, "hole_masses_by_direction_mₑ": {"at 17° from a": 1.4, "at 17° from the normal to the ab plane": 2.8, "along b": 8.0}, "hole_density_of_states_mass_mₑ": 2.6, "effective_density_of_valence_states_at_300_K_per_cm3": 1.1e+20, "valence_top_at": "zone-boundary point k = (0.5, 0, 0)", "distance_to_the_next_valence_band_eV": 0.0}, "ground_state": {"method": "r²SCAN+rVV10", "program": "dft", "energy_above_hull_meV_per_atom": 0, "magnetic_order": "none"}, "run_times": {"this_property": ["r²SCAN+rVV10 single point with band energies, 7 runs (36 atoms, 24 k-points): from 11 s (bands at 1 k-point) to 75 s (bands at 320 k-points) on 16 vCPUs (AMD EPYC), summing to 5.2 min.", "BoltzTraP2, band interpolation and Boltzmann transport (36 atoms, 12 bands, 633 irreducible k-points): 31 s on 4 vCPUs (AMD EPYC).", "Together these used 85 vCPU-minutes."]}}